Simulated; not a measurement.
{"formula": "C6H4Cl2N2Ni", "space_group": "Pnma", "property": "magnetic ground state among collinear orders", "method": {"name": "r²SCAN+rVV10", "program": "dft", "known_error": "On insulators without a U in our tests, it told rightly whether a magnet has a net moment or is an antiferromagnet in 124 of 135, missed measured ordered moments by 0.4 μB on average, and gave an order to 9 of 22 that really have none. Its competing phases and elements may have used any of our builds. Put on one zero, their energies agreed within 0.13 meV per atom in nine of ten, but about one magnetic run in fifty ended in another state."}, "notes": ["The moments are spins alone, and a site's is that within a sphere whose radius is about 0.4 of its atom's shortest bond.", "A label such as N2 counts that element's sites, in the structure's order.", "Another structure of this formula may hold other molecules, as an isomer does, and then isn't a form of the same compound.", "Without a U, the gap in r²SCAN+rVV10 of a compound with moments on an open d shell can be several times too narrow."], "caution": "Some of these results are doubtful; see the notes after them.", "structure": {"cell": {"a": 15.461, "b": 3.511, "c": 14.072}, "sites": [["Ni", "4c", 0.0092, 0.25, 0.1108], ["C", "4c", 0.0753, 0.25, 0.3078], ["C", "4c", 0.1103, 0.25, 0.4772], ["C", "4c", 0.1371, 0.25, 0.3804], ["C", "4c", 0.183, 0.25, 0.1941], ["C", "4c", 0.225, 0.25, 0.3569], ["C", "4c", 0.2477, 0.25, 0.2618], ["N", "4c", 0.0899, 0.25, 0.5563], ["N", "4c", 0.0986, 0.25, 0.2165], ["H", "4c", 0.0067, 0.25, 0.3237], ["H", "4c", 0.1982, 0.25, 0.119], ["H", "4c", 0.2743, 0.25, 0.4117], ["H", "4c", 0.3147, 0.25, 0.24], ["Cl", "4c", 0.07, 0.25, 0.8188], ["Cl", "4c", 0.4127, 0.25, 0.5261]], "relaxed_in": "r²SCAN+rVV10", "starting_structure": "a measured one from the Crystallography Open Database"}, "values": {"magnetic_order": "antiferromagnetic", "kind_of_order_is_decided_in_this_method": false, "net_moment_μB_per_formula_unit": 0.0, "site_moments_μB": {"Ni": [1.57, -1.57], "N2": [0.04, -0.04], "Cl1": [0.12, -0.12], "Cl2": [0.14, -0.14]}, "list_of_orders": [{"order": "the ground state's order (spins opposed in none of the Ni–Ni pairs at 3.51 Å, none at 3.59 Å and all at 8.67 Å)", "energy_meV_per_magnetic_atom": -0.3}, {"order": "spins opposed in none of the Ni–Ni pairs at 3.51 Å, none at 3.59 Å and half at 8.67 Å", "energy_meV_per_magnetic_atom": -0.1}, {"order": "parallel spins", "energy_meV_per_magnetic_atom": 0}, {"order": "spins opposed in none of the Ni–Ni pairs at 3.51 Å, half at 3.59 Å and half at 8.67 Å", "energy_meV_per_magnetic_atom": 3.3}, {"order": "spins opposed in all of the Ni–Ni pairs at 3.51 Å, half at 3.59 Å and none at 8.67 Å", "energy_meV_per_magnetic_atom": 14.5}]}, "ground_state": {"method": "r²SCAN+rVV10", "program": "dft", "energy_above_hull_meV_per_atom": 256}, "notes_on_the_results": {"notes": ["By their coarse meshes of k-points, the list's energies can be several meV off.", "In a separate calculation of its elastic constants at 0 K, a strain lowered the structure's energy, so it came out mechanically unstable. These values are for it undistorted.", "Another structure of this formula, in space group Amm2, lies 7 meV per atom below the crystal.", "The magnetic order is undecided, since the lowest states are too close to rank with confidence. One of them has a net moment of 2.0 μB per formula unit, and the values are for another. Spins are parallel out to 7.02 Å, and opposed in all of the Ni–Ni pairs at 8.67 Å and in none at 9.32 Å. The spins form alternating (100) layers, 7.7 Å apart.", "This is the lowest state found from 12 collinear starts. The list's distances and energies, per Ni, are from rougher runs with fewer k-points, on the structure relaxed from parallel spins. With the full k-points, and relaxed only where that promised a gain, this state lies 0.3 meV per Ni below parallel spins. Relaxing this order promised next to no gain, so its structure is the one to which the parallel start relaxed. The list leaves out further states, from +6.5 up."]}}